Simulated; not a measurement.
{"formula": "CsGa3", "space_group": "I-4m2", "property": "second-order optical susceptibility", "method": {"name": "r²SCAN perturbation theory to third order, for the electrons at low frequency with the ions held", "program": "The DFT code, with our own scripts for the figures over directions", "known_error": "The error of these figures isn't known, since our tests against measurement counted no such run."}, "notes": ["The response has local fields but no excitons, and keeps r²SCAN's own gap, which is about 0.6 eV on its k-mesh, though a mesh can miss the band edges."], "caution": "Some of these results are doubtful; see the notes after them.", "structure": {"cell": {"a": 6.396, "c": 15.265}, "sites": [["Cs", "2a", 0, 0, 0], ["Cs", "4f", 0, 0.5, 0.1274], ["Ga", "2b", 0, 0, 0.5], ["Ga", "8i", 0.2091, 0, 0.2253], ["Ga", "8i", 0.3077, 0, 0.389]], "relaxed_in": "r²SCAN", "starting_structure": "a calculated one from the Materials Project"}, "values": {"powder_d_pm_per_V": null, "largest_d_with_pump_and_harmonic_polarised_alike_pm_per_V": null}, "ground_state": {"method": "r²SCAN", "program": "dft", "energy_above_hull_meV_per_atom": 0, "magnetic_order": "none"}, "notes_on_the_results": {"notes": ["This run failed a check, so its figures are only in these notes, as calculated, and aren't given as values. In r²SCAN the least direct gap is only 0.53 eV, under our limit of 0.7 eV, below which a response of third order depends strongly on the gap, and may not be converged.", "d = χ⁽²⁾/2 in pm/V, with x, y and z along a, b and c: d₃₁ = +522, and symmetry gives the rest.", "Kurtz and Perry's root mean square over orientations, as for a powder, is 441 pm/V. With the pump and its harmonic polarised alike, d reaches 602 pm/V, at θ = 55° from z and φ = 0° from x.", "The electrons' refractive index at low frequency is 5.616 for light polarised across c and 4.630 along it. Miller's ratio, the powder's d over the cube of the mean susceptibility of 27.2, is 0.022 pm/V. The run bounds its own numerical error at 0.13 pm/V in an entry of d.", "The remaining notes are on the crystal's structure and ground state.", "In r²SCAN, a gap as narrow as this crystal's is often half the real one, or less."]}, "run_times": {"this_property": ["r²SCAN DFPT Raman tensors and χ⁽²⁾ with their ground state (12 atoms, 4×4×4 k-mesh, 11×11×11 k-mesh for the density and further k-points of its own for the field's response): 2.5 h on 16 vCPUs (Intel Xeon)."]}}